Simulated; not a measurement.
{"formula": "ZnGeP2", "space_group": "I-42d", "property": "how the gap and the moments change with volume and pressure", "method": {"name": "a calculation under pressure, starting from the crystal as relaxed in LAK", "program": "VASP 6.6.1", "run_in": "LAK", "as_run": ["VASP calculated the response to pressure, in LAK."], "in_general": "The crystal is held at 2% less and more volume, or 1% if its gap is narrow, with its shape and atoms relaxed, in the ground state's own method and magnetic order. The gap is that method's own, and not a hybrid's. No slope counts where the two sides differ widely, as when another band edge or spin state takes over. Our DFT code or VASP gives each cell's forces, stress, moments and levels. Our DFT code relaxes the atoms, and our own scripts do so for VASP, whose stress they correct for its cutoff. They also choose the cells and take differences."}, "notes": ["These calculations were built for searches that have targets. A number that is said to meet or count for no target, or not to be judged, is one that we don't rely on."], "caution": "Some of these results are doubtful; see the notes after them.", "structure": {"cell": {"a": 5.525, "c": 10.861}, "sites": [["Zn", "4a", 0, 0, 0], ["Ge", "4b", 0, 0, 0.5], ["P", "8d", 0.2567, 0.25, 0.125]], "relaxed_in": "LAK", "starting_structure": "a measured one from the Crystallography Open Database"}, "values": {"gap's_slope_with_the_logarithm_of_the_volume_in_eV": null, "gap's_slope_with_pressure_in_meV_per_GPa": null, "least_direct_gap's_slope_with_the_logarithm_of_the_volume_in_eV": null, "growth_of_the_moments_for_1%_more_volume_in_%": null, "bulk_modulus_under_hydrostatic_pressure_in_GPa": 78}, "notes_on_the_results": {"notes": ["VASP calculated the response to pressure, in LAK.", "Under pressure: with 2% less and more volume (steps of 0.02 in ln V), and the shape and atoms relaxed, the pressure changes by +1.63 and −1.49 GPa, which is a bulk modulus of 78.1 GPa. Each 1% of volume changes a by 0.33% and c by 0.34%.", "The LAK gap changes by −10 meV when squeezed and by −57 meV when stretched. Those make no single slope, as the bottom of the conduction bands moves to another k-point when squeezed. The squeezed side alone gives a dE/d ln V of 0.50 eV and the stretched side −2.85, and neither counts for a target.", "The least direct gap changes by +34 meV when squeezed and by −151 meV when stretched. Those make no single slope. The squeezed side alone gives a dE/d ln V of −1.69 eV and the stretched side −7.56, and neither counts for a target."]}, "run_times": {"this_calculation": ["The learned potential PET-OMat, finite-difference Hessian to precondition DFT's relaxation, 7 runs (8 atoms): 8 to 11 s each on 4 vCPUs (AMD EPYC), summing to 65 s.", "VASP, LAK relaxation in a fixed cell, 7 runs (8 atoms, 245 k-points): from 61 s (1 step) to 2.8 min (3 steps) on 16 vCPUs, summing to 14 min.", "VASP, LAK single point with band energies, 3 runs (8 atoms, 75 k-points, bands at 41 k-points): 4.4 to 6.2 min each on 4 vCPUs (AMD EPYC), summing to 16 min.", "Together these used 4.8 vCPU-hours."]}}